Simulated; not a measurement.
{"formula": "V5W4Fe", "space_group": "P4/mmm", "property": "optical response and colour of a metal", "method": {"name": "r²SCAN", "program": "dft", "known_error": "In our tests on 21 metals, its reflectance near 633 nm missed the measured one by 4 percentage points in the median, but by 19 to 28 in copper, TiN and AuAl₂, and in an earlier test by 38 in VN."}, "notes": ["The spectrum is that of independent particles, without local fields or spin–orbit coupling. The free electrons' damping isn't calculated, but taken as 0.1 eV. The transitions between bands are smeared by 0.1 eV, and their lifetimes, which would smooth peaks and dips, are left out.", "A reflectance is a flat surface's at normal incidence, and the colour is that of its mirror reflection in daylight. They and ε are means over polarisations. The film is free-standing and has that mean ε, and the sunlight is AM1.5G. The sphere is far smaller than the wavelength, and a value for a range is a mean over photon energy.", "These are the figures of the magnetic order that is given, and can change much with that order. The plasma energy and colour can be far off if the moments are false.", "The lowest plasmon is taken as the first energy at which ε₁ rises through zero with an ε₂ under 2, or under 5 if that zero is sharp. The strongest peak of energy loss can lie far higher. Over 8 eV ε₁ often grazes zero, so the plasmon can be many eV wide, and another zero could have counted. Its energy hasn't been tested against measurement.", "The remaining notes are on the crystal's structure and ground state.", "r²SCAN puts the magnetic metals Cr, Fe and Co too low in energy beside many of their compounds, so one that has been made can seem unstable, most of all where that element is among its competing phases.", "r²SCAN can give a metal moments that are too large, or that the real one lacks, and can choose the wrong order."], "caution": "The crystal's structure or ground state is in some doubt; see the notes after the results.", "structure": {"cell": {"a": 3.048, "c": 15.18}, "sites": [["V", "1a", 0, 0, 0], ["V", "2g", 0, 0, 0.2037], ["V", "2g", 0, 0, 0.4052], ["W", "2h", 0.5, 0.5, 0.1015], ["W", "2h", 0.5, 0.5, 0.3047], ["Fe", "1d", 0.5, 0.5, 0.5]], "relaxed_in": "r²SCAN", "starting_structure": "a calculated one from the Alexandria database"}, "values": {"unscreened_plasma_energy_of_free_electrons_eV": 5.76, "least_unscreened_plasma_energy_over_polarisations_eV": 4.81, "polarisation_of_plasmon_and_onset": "across c", "lowest_plasmon_eV": 16.36, "interband_onset_eV": null, "reflectance_percent": {"450 nm": 53, "550 nm": 56, "633 nm": 59, "650 nm": 60}, "permittivity_at_633_nm": {"ε1": -2.2, "ε2": 26}, "interband_ε2": {"0.5 eV": 88, "0.75 eV": 54, "1 eV": 44, "1.25 eV": 40, "1.5 eV": 30, "2 eV": 25, "3 eV": 21, "5 eV": 19}, "plasmonic_quality_−ε1/ε2_at_633_nm": 0.08, "colour_CIELAB": {"L*": 80, "a*": 1, "b*": 3, "C*": 3}, "sunlight_absorbed_by_an_opaque_piece_percent": 36, "daylight_through_a_10_nm_film_percent": 19, "width_of_hyperbolic_range_eV": 0.0, "absorption_of_a_small_sphere_in_water_um2_per_um3": {"400 to 700 nm": 11, "700 to 1350 nm": 4.0}, "mean_interband_ε2_from_800_to_2500_nm": 47}, "ground_state": {"method": "r²SCAN", "program": "dft", "energy_above_hull_meV_per_atom": 21, "magnetic_order": "ferrimagnetic", "kind_of_order_is_decided_in_this_method": false}, "notes_on_the_results": {"notes": ["The free electrons' plasma energy is 5.76 eV (6.2 across c and 4.8 along c). The plasmon is given for light polarised across c, where the crystal conducts best. That polarisation's ε₁ first rises through zero at 2.44 eV, but with an ε₂ of 21 that is too damped to count as a plasmon. The lowest zero that is sharp, or has little loss, is the plasmon at 16.36 eV.", "For light polarised across c, the ε₂ of the transitions between bands is already over 1 at 0.3 eV, the lowest energy that is looked at, so no onset is given. A clear window, in which it stays under 1 just above the plasmon, is looked for only where the plasmon lies under 5 eV.", "At 633 nm, depending on the polarisation, it reflects 60% across c and 57% along c, a contrast of 3 points.", "The absorption of a small sphere of it in water has no strong, clear peak between 0.5 and 5 eV, but rises to 28 μm² per μm³ by 5 eV. The sphere's plasmon needs ε₁ near −3.5 and a small ε₂.", "From 2.07 eV to 2.44 eV, ε₁ is negative for one polarisation and positive for another, and that is the widest of several such stretches. But to count as hyperbolic it has to be larger in size than ε₂ in both, and no such range is 0.05 eV wide. Within that stretch it comes nearest at 2.25 eV, where ε is −1.6 + 23i across c and 1.5 + 22i along c.", "The remaining notes are on the crystal's structure and ground state.", "The magnetic order is undecided, since the lowest states are too close to rank with confidence."]}, "run_times": {"this_property": ["r²SCAN single point with independent-particle optics (10 atoms, 676 k-points, 338-point k-mesh for the optics, 165 bands, k·p interpolation between the k-points, spin-polarised): 2.0 min on 16 vCPUs (AMD EPYC)."]}}